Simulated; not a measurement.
{"material": "amorphous SiO₂/largely crystalline HfO₂ with an oxide layer of 75% C and 25% Ag", "family": "dipole layers between amorphous silica and largely crystalline hafnia", "design": {"dopant": "C", "codopant": "Ag", "share": 25}, "added_cations_1e14_per_cm2": {"Ag": 1.81, "C": 5.44}, "method": "Learned potentials made this structure. NEP89 quenched the two films, and PET-MAD relaxed them, and then, with every mass set to 25 u, melted the middle of the stack at 5000 K, held it at 3200 K for 4.5 ps, cooled it to 1400 K in 9 ps and then to 100 K, and relaxed it. r²SCAN at 500 eV (PAW, Γ point, dipole correction) then relaxed it for up to 12 steps, towards 0.12 eV/Å. Atoms tagged 0 stayed where the potentials put them, and those tagged 2 moved as one body. The undoped stacks' and crystalline oxides' values were calculated beforehand in the DFT code, with the same PAW files. A threshold shift is the vacuum step of a blank, which is the same stack with a layer of HfO₂, less this stack's. In trials with C alone, no chain of bonds joined the silica to the hafnia in 12 of 16 cells. The shift of such a cell is that of two separate faces with the oxide between them, and not of a bonded gate stack. About half of the carbon was free CO₂.", "check_against_measurements": "This method missed its check: for six elements, differences between mean shifts were 0.32 V off, where 0.25 was allowed and predicting no change gives 0.44. That supports a large change's direction, and not its size. The other quantities are unchecked. No measured shift was compared for Ag. No measured shift was compared for C.", "limits": "There is no silicon channel, gate metal or fixed charge, and the layer was put at the interface by hand. The potentials have no explicit long-range electrostatics. PET-MAD's energies favour large dipoles more than r²SCAN's do, so it probably exaggerates differences between layers. The slab's free faces can set its gap. The melt's height is fixed by an assumed volume for each oxide, which the added thickness mostly repeats.", "note": "This is one small glass. Its step scatters from glass to glass by 0.6 to 1.2 V, depending on the layer, so only the mean of many is a prediction. A state's shares are as the DFT code divides it among the atoms, and another division would give other shares.", "zero_of_the_shifts": "The blank only adds HfO₂ to HfO₂, which should shift nothing, yet its vacuum step lies 0.26 ± 0.05 V from that of the stack with no layer, for an unknown cause. So the zero of these shifts is unsure by about that much, and those from the blank were mostly more negative than the measured ones.", "threshold_shift_of_all_cells_V": {"mean": -0.97, "standard_error": 0.121, "cells": 117, "mean_from_the_stack_with_no_layer": -0.696}, "r2SCAN": {"vacuum_step_hafnia_less_silica_eV": -0.199, "slab_gap_eV": 3.194, "highest_filled_state_shares": {"O": 0.48, "Si": 0.0, "Hf": 0.02, "C": 0.01, "Ag": 0.49}, "lowest_empty_state_shares": {"O": 0.54, "Si": 0.1, "Hf": 0.02, "C": 0.03, "Ag": 0.31}, "threshold_shift_V": -1.385, "largest_force_left_eV_per_angstrom": 0.227, "dopants": {"Ag": {"effective_coordination_number": 4.27, "oxygen_bond_angstrom": 2.414, "share_of_its_oxygens_on_Si": 0.3, "share_of_its_oxygens_on_Hf": 0.6}, "C": {"effective_coordination_number": 2.47, "oxygen_bond_angstrom": 1.219, "share_of_its_oxygens_on_Si": 0.0, "share_of_its_oxygens_on_Hf": 0.53}}, "Si_O_Si_bridges": 47, "oxygens_on_one_Si": 2, "O_O_bonds": 0}, "structure_from_the_learned_potentials": {"cell_angstrom": [10.5, 10.5, 30.0], "elements": "O O Si O O O O Si O O O Si O O O Si O Si Si O O O O O O O Si O Si Si O O O Si O O Si O Si O Si O O O O Si O O Si O Si O O O O Si O O Si O O Si Si O O Si Si O Si Si O O O Hf O Hf O Hf Hf Hf Hf Hf O O O O O Hf O O O O O O O Hf O Hf O Hf O Hf O O Hf O Hf O Hf O O O Hf O O O O Hf O O O O O Hf O Hf Hf O O O Hf O Hf O O O O Hf O Hf O O O O O C Ag O C O O Ag O O O C O O O C C O O C O", "tags": "011101100111100111110100110110010101000001100110000011000111101100001101111222121222221211121211222122211122121111222122121211211211111122222121111111111111111111111", "positions_angstrom": [[8.967, 6.445, 8.309], [10.311, 10.491, 13.294], [1.529, 3.426, 12.045], [5.065, 6.619, 10.006], [9.405, 0.626, 8.195], [8.745, 6.264, 12.536], [9.186, 4.846, 10.377], [9.169, 3.607, 6.44], [5.308, 5.463, 5.481], [2.008, 0.852, 14.685], [8.362, 9.01, 12.431], [7.852, 7.526, 11.971], [3.823, 7.962, 11.862], [7.286, 8.563, 8.073], [1.901, 3.538, 7.722], [1.357, 0.577, 13.257], [7.164, 10.486, 9.688], [2.046, 4.344, 9.107], [8.81, 10.458, 9.529], [2.912, 9.558, 9.909], [4.008, 9.13, 7.562], [3.628, 4.703, 9.247], [6.119, 5.39, 7.914], [0.86, 5.498, 8.982], [4.968, 10.33, 11.418], [7.725, 1.099, 12.87], [3.455, 10.267, 8.557], [8.109, 3.651, 12.351], [3.496, 9.49, 11.421], [6.698, 5.622, 6.362], [3.082, 10.198, 5.4], [9.357, 0.558, 10.921], [2.336, 0.606, 7.733], [8.956, 0.041, 12.421], [7.866, 4.524, 6.015], [1.123, 1.92, 12.389], [9.377, 0.523, 6.568], [7.292, 7.122, 6.006], [1.704, 3.716, 6.119], [3.676, 7.601, 5.266], [1.979, 0.696, 6.138], [2.422, 10.112, 12.44], [6.29, 7.415, 12.377], [3.804, 6.419, 7.446], [4.608, 0.813, 9.08], [4.433, 4.086, 13.337], [6.356, 2.084, 10.802], [8.884, 2.026, 6.116], [8.414, 7.812, 8.983], [9.402, 3.874, 8.025], [4.685, 5.792, 8.637], [0.396, 0.261, 5.991], [1.7, 3.496, 10.432], [4.727, 5.436, 12.452], [2.661, 4.949, 5.556], [9.754, 5.168, 8.93], [0.123, 4.007, 5.758], [0.236, 4.4, 12.437], [6.985, 2.489, 12.262], [4.497, 4.169, 14.947], [7.776, 7.358, 10.379], [7.172, 8.71, 6.439], [9.218, 4.793, 11.973], [5.635, 2.979, 13.021], [8.358, 9.813, 6.07], [4.127, 9.036, 5.945], [3.829, 6.07, 5.863], [2.122, 2.226, 5.563], [4.965, 6.808, 11.634], [5.786, 0.681, 10.214], [5.762, 9.239, 5.773], [9.459, 8.959, 9.391], [0.803, 7.877, 17.395], [1.826, 0.52, 16.665], [3.793, 4.305, 21.143], [3.798, 9.434, 23.199], [0.297, 5.553, 24.679], [2.045, 1.598, 24.302], [7.306, 8.671, 19.253], [7.294, 4.19, 23.209], [7.223, 3.424, 19.183], [2.046, 6.85, 24.307], [9.036, 5.6, 22.727], [7.298, 7.998, 24.734], [9.034, 0.349, 22.716], [0.296, 7.996, 24.73], [3.777, 10.19, 20.927], [0.296, 4.187, 23.204], [7.533, 7.926, 16.947], [8.961, 4.636, 19.02], [9.047, 9.693, 18.538], [5.549, 8.32, 22.918], [8.802, 2.134, 18.878], [2.045, 5.599, 22.724], [0.247, 4.432, 21.026], [2.2, 5.554, 20.654], [7.294, 2.745, 24.732], [7.296, 9.436, 23.199], [9.042, 3.074, 22.915], [9.229, 5.772, 20.617], [9.045, 8.32, 22.915], [0.295, 9.435, 23.201], [7.29, 0.303, 24.674], [1.042, 2.03, 20.318], [0.165, 8.545, 19.232], [0.464, 9.49, 21.034], [9.042, 1.599, 24.302], [5.544, 3.073, 22.918], [1.862, 0.334, 20.581], [5.547, 5.602, 22.726], [2.455, 9.06, 16.413], [2.943, 3.698, 12.789], [9.287, 0.77, 17.355], [3.326, 1.915, 17.145], [3.797, 0.3, 24.672], [2.047, 3.07, 22.913], [0.296, 2.743, 24.725], [0.075, 3.215, 19.082], [5.543, 0.35, 22.714], [3.796, 7.994, 24.73], [7.279, 4.67, 20.935], [2.046, 8.32, 22.915], [6.306, 7.036, 19.581], [5.548, 6.849, 24.312], [5.452, 4.4, 18.682], [4.445, 3.423, 16.808], [5.544, 1.596, 24.302], [0.682, 6.774, 20.122], [2.154, 4.254, 19.002], [0.288, 0.302, 24.672], [5.65, 0.368, 20.586], [7.123, 9.556, 21.038], [5.31, 5.55, 20.461], [8.925, 7.144, 15.272], [1.07, 3.709, 14.959], [5.099, 8.6, 15.109], [7.293, 5.553, 24.689], [9.045, 6.85, 24.311], [3.793, 2.742, 24.732], [3.796, 4.186, 23.206], [2.043, 0.347, 22.719], [6.523, 2.684, 17.181], [3.796, 5.552, 24.681], [0.504, 1.921, 17.565], [2.917, 7.268, 17.631], [2.077, 8.048, 17.141], [5.483, 0.145, 13.808], [0.663, 4.646, 17.474], [6.557, 1.688, 16.309], [8.913, 7.576, 19.862], [9.386, 3.106, 15.442], [4.286, 8.515, 18.835], [3.698, 6.778, 20.377], [3.441, 7.036, 14.677], [2.845, 4.738, 16.941], [1.892, 4.599, 17.741], [6.27, 2.154, 20.285], [7.552, 0.905, 16.239], [5.936, 10.078, 18.766], [4.246, 7.824, 14.91], [8.248, 7.534, 16.11], [1.577, 10.078, 18.735], [5.546, 1.606, 15.575], [10.486, 3.425, 15.217], [10.472, 10.378, 16.181]]}, "structure_after_r2SCAN": {"cell_angstrom": [10.5, 10.5, 30.0], "elements": "O O Si O O O O Si O O O Si O O O Si O Si Si O O O O O O O Si O Si Si O O O Si O O Si O Si O Si O O O O Si O O Si O Si O O O O Si O O Si O O Si Si O O Si Si O Si Si O O O Hf O Hf O Hf Hf Hf Hf Hf O O O O O Hf O O O O O O O Hf O Hf O Hf O Hf O O Hf O Hf O Hf O O O Hf O O O O Hf O O O O O Hf O Hf Hf O O O Hf O Hf O O O O Hf O Hf O O O O O C Ag O C O O Ag O O O C O O O C C O O C O", "tags": "011101100111100111110100110110010101000001100110000011000111101100001101111222121222221211121211222122211122121111222122121211211211111122222121111111111111111111111", "positions_angstrom": [[8.967, 6.445, 8.309], [10.256, 10.401, 13.206], [1.464, 3.388, 12.016], [5.051, 6.634, 9.988], [9.405, 0.626, 8.195], [8.73, 6.264, 12.512], [9.155, 4.83, 10.36], [9.169, 3.607, 6.44], [5.308, 5.463, 5.481], [1.854, 0.86, 14.635], [8.257, 9.014, 12.389], [7.807, 7.51, 11.959], [3.769, 7.941, 11.832], [7.286, 8.563, 8.073], [1.901, 3.538, 7.722], [1.247, 0.554, 13.192], [7.124, 10.52, 9.668], [2.046, 4.345, 9.106], [8.772, 10.472, 9.526], [2.87, 9.552, 9.888], [4.008, 9.13, 7.562], [3.627, 4.702, 9.238], [6.119, 5.39, 7.914], [0.86, 5.498, 8.982], [4.921, 10.297, 11.403], [7.693, 1.126, 12.92], [3.455, 10.267, 8.557], [8.043, 3.667, 12.357], [3.473, 9.47, 11.391], [6.698, 5.622, 6.362], [3.082, 10.198, 5.4], [9.272, 0.579, 10.924], [2.336, 0.606, 7.733], [8.855, 0.039, 12.416], [7.866, 4.524, 6.015], [1.047, 1.868, 12.28], [9.377, 0.523, 6.568], [7.292, 7.122, 6.006], [1.704, 3.716, 6.119], [3.676, 7.601, 5.266], [1.979, 0.696, 6.138], [2.406, 10.104, 12.437], [6.253, 7.334, 12.364], [3.804, 6.419, 7.446], [4.608, 0.813, 9.08], [4.314, 4.132, 13.358], [6.257, 2.073, 10.908], [8.884, 2.026, 6.116], [8.414, 7.812, 8.983], [9.402, 3.874, 8.025], [4.685, 5.792, 8.637], [0.396, 0.261, 5.991], [1.698, 3.488, 10.414], [4.576, 5.424, 12.387], [2.661, 4.949, 5.556], [9.754, 5.168, 8.93], [0.123, 4.007, 5.758], [0.194, 4.376, 12.394], [6.912, 2.491, 12.356], [4.215, 4.414, 14.932], [7.753, 7.35, 10.363], [7.172, 8.71, 6.439], [9.172, 4.784, 11.959], [5.58, 3.044, 13.15], [8.358, 9.813, 6.07], [4.127, 9.036, 5.945], [3.829, 6.07, 5.863], [2.122, 2.226, 5.563], [4.916, 6.795, 11.616], [5.749, 0.678, 10.25], [5.762, 9.239, 5.773], [9.435, 8.973, 9.4], [-0.154, 8.228, 17.223], [1.142, 0.818, 16.602], [2.958, 4.687, 20.909], [2.967, 9.817, 22.986], [-0.535, 5.936, 24.465], [1.214, 1.981, 24.089], [6.454, 9.021, 19.02], [6.462, 4.573, 22.996], [6.488, 3.76, 19.018], [1.215, 7.233, 24.094], [8.205, 5.984, 22.514], [6.467, 8.381, 24.52], [8.202, 0.733, 22.502], [-0.536, 8.379, 24.516], [2.953, 10.556, 20.708], [-0.536, 4.57, 22.991], [6.67, 8.142, 16.759], [8.191, 5.009, 18.818], [8.211, 10.02, 18.249], [4.717, 8.703, 22.705], [8.077, 2.488, 18.689], [1.214, 5.982, 22.51], [-0.551, 4.802, 20.809], [1.394, 5.971, 20.427], [6.462, 3.128, 24.518], [6.464, 9.819, 22.986], [8.211, 3.457, 22.702], [8.424, 6.142, 20.422], [8.214, 8.703, 22.702], [-0.537, 9.818, 22.987], [6.459, 0.686, 24.46], [0.344, 2.445, 20.116], [-0.716, 8.915, 19.088], [-0.391, 9.908, 20.831], [8.21, 1.982, 24.088], [4.713, 3.456, 22.704], [1.054, 0.71, 20.391], [4.716, 5.985, 22.512], [1.629, 9.281, 16.354], [2.861, 3.606, 12.807], [8.566, 1.142, 17.162], [2.58, 2.228, 17.183], [2.966, 0.683, 24.459], [1.216, 3.454, 22.699], [-0.535, 3.126, 24.511], [-0.667, 3.598, 18.888], [4.712, 0.734, 22.5], [2.965, 8.378, 24.516], [6.471, 5.047, 20.733], [1.215, 8.704, 22.702], [5.441, 7.386, 19.308], [4.716, 7.232, 24.098], [4.664, 4.692, 18.503], [3.751, 3.708, 16.79], [4.712, 1.979, 24.089], [-0.176, 7.171, 19.989], [1.35, 4.734, 18.712], [-0.544, 0.686, 24.458], [4.829, 0.725, 20.376], [6.275, 9.897, 20.81], [4.505, 5.917, 20.282], [8.083, 7.379, 15.087], [0.256, 3.326, 14.841], [4.132, 8.482, 14.871], [6.461, 5.936, 24.476], [8.213, 7.234, 24.098], [2.961, 3.126, 24.518], [2.965, 4.57, 22.992], [1.212, 0.731, 22.506], [5.858, 2.978, 17.073], [2.964, 5.936, 24.468], [-0.191, 2.245, 17.468], [1.892, 7.472, 17.611], [1.138, 8.301, 17.051], [4.204, 0.48, 13.994], [-0.108, 4.929, 17.114], [5.792, 1.942, 16.258], [8.045, 7.948, 19.69], [8.544, 3.266, 15.538], [3.444, 8.819, 18.541], [2.909, 7.178, 20.264], [2.314, 7.106, 14.416], [2.088, 4.968, 16.614], [1.112, 4.933, 17.413], [5.559, 2.482, 20.12], [6.764, 1.152, 16.103], [5.076, 10.428, 18.549], [3.205, 7.799, 14.657], [7.395, 7.763, 15.923], [0.752, 10.408, 18.55], [4.691, 1.842, 15.664], [9.669, 3.312, 15.215], [9.8, 10.934, 15.874]]}, "run_times": ["melt and quench of 2 cells with the learned potential PET-MAD, 64 runs (165 atoms): 2,186 to 5,695 s each on 4 vCPUs (AMD EPYC, Intel Xeon).", "r²SCAN relaxation, 126 runs (165 atoms): 220 to 1,682 s each on 16 vCPUs (AMD EPYC, Intel Xeon).", "HSE06 single point, 4 runs (165 atoms): 579 to 944 s each on 16 vCPUs (AMD EPYC, Intel Xeon)."]}